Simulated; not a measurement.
{"what": "Modifying a surface, as before an etch: added HF, on fluorinated MgO(111), with 13.1 bridging F per nm²", "coverage": "4 HF molecules in the cell, which is 4.4 per nm², or 1/3 for each (1×1) cell of the unreconstructed face", "series": "The coverage changes, through 1, 2, 4, 6 and 8 in the cell.", "method": "Plane-wave PAW DFT in our DFT code, with a smooth cutoff centred on 570 eV, a Γ-centred 2×2 mesh, a dipole correction, and Gaussian smearing of 0.02 eV, extrapolated to zero. Slabs and gases were relaxed in r²SCAN+rVV10. RPBE, rev-vdW-DF2 and HSE06 are single points on the r²SCAN+rVV10 structures and lattice, and of those only rev-vdW-DF2 has dispersion. The cell keeps the untreated lattice, so a modified layer can be strained. Energies have no zero-point, thermal or spin–orbit terms, and none is a barrier. Each slab's energy had a search for lower electronic states, spin-polarised ones included (a lighter one in HSE06). Each gas is the lowest of a few shapes, in each functional's own lowest spin, which needn't be the measured ground state.", "starting_surface": "Mg₃₆F₂₄O₂₄, over 91.5 Å². The slab was cut from the bulk crystal, with 3 layers of Mg, of which the lowest is held. Its outer plane is of F. Its back has the same ending, which is held too.", "search": "Basin hopping with short anneals, on the learned potentials PET-MAD-XS and PET-MAD-S (1.6), which have no spin, tried 8,127 structures, with the added atoms on the surface, in its bonds and beneath it. From the lowest, 400 more were tried on another learned potential. The lowest structures at a neighbouring coverage (after a further search) were also tried here, first on a learned potential. The structure shown was missed by this coverage's own search, and found by a further search from a neighbouring coverage's lowest. The surface's own atoms could move, but none was added or lost. A structure didn't count if a molecule had come off (but for a hydride that hydrogen bonds hold), if two like added atoms had bonded, if one lay among the held atoms, or if it stood over 6 Å above the starting top. DFT calculated 23 of them and relaxed 8, with PET-MAD-S choosing the optimiser's steps. The lowest in this cell needn't be the real surface's form, nor one that it can reach.", "known_errors": "This surface's values haven't been checked against measurements. On elemental metals, r²SCAN+rVV10 overbound 14 measured adatoms by a mean 12% of their bonds (0.41 eV), and RPBE erred by 5%. Against nine measured enthalpies of reactions among main-group gases, the bare electronic energies were off by a mean 2% (0.16 eV) in r²SCAN+rVV10, 8% in RPBE, 5% in rev-vdW-DF2 and 2% in HSE06. Against four of tungsten's fluorides, which also lack spin–orbit coupling, r²SCAN+rVV10 overbound by a mean 7% (0.9 eV). Removal energies haven't been checked against measurements, and aren't etch rates. They can jump by several eV between coverages, with how well the hole heals. Of about 1,600 whose remaining atoms another calculation also reached, a fifth were over 10% lower with the rest in its lowest known form. RPBE's removal energies can be far below the others'. In one test each on Si, TiN and HfO₂, relaxing the slabs in RPBE at its own volume raised them by 1, 5 and 19% (up to 0.65 eV), which closed under a fifth of that difference. A second search, twice as hard and from another seed, ended over 0.05 eV a cell above or below the first in 3 of 78 plain overlayers, and in 33 of 76 rebuilt layers. Those 33 differed by a median 3% of the mean reaction energy (0.04 eV), and four by over 10%. On the same structures and one k-point, VASP differed from our DFT code by a mean 0.7% in both 173 reaction energies (0.01 eV) and 100 removal energies (0.03 eV). Lower structures can still have been missed. A rebuilt layer's shift of levels depends on the structure that its search ended in, which all the methods share. In 76 such layers a second search moved it by a mean 22% (0.24 eV) in r²SCAN+rVV10, and by up to 2 eV, with a change of sign. It moved 78 plain overlayers' shifts by a mean 4%, and seven of those by 0.05 to 0.5 eV.", "lowest_structure_in_r²SCAN+rVV10": "Back bonds broken in the cell: 16. Added atoms that lie beneath a neighbour, other than H on N, O or a halogen: 2. Atoms other than H, N, O, S and halogens that lie over 1.2 Å from the starting places that they best match: 4 Mg (up to 2.2 Å; 4 lifted by over 1.5 Å, and at most 2.2). Still whole: 0 of the 4 HF.", "reaction_energies_eV (negative is downhill)": [{"reaction": "HF(g) → HF(surface, split or whole)", "mean_from_the_starting_surface": {"r²SCAN+rVV10": -1.03, "RPBE": -0.99, "rev-vdW-DF2": -1.02, "HSE06": -0.95}, "methods_on_its_sign": "they agree", "mean_from_2_to_4_in_the_cell": {"r²SCAN+rVV10": -1.77, "RPBE": -1.92, "rev-vdW-DF2": -1.79, "HSE06": -1.72}}], "taking_off_an_atom": {"about": "The energy to take one atom of the surface into the gas, alone or with ligands from within 5 Å. PET-MAD-S ranked up to 12 unlike atoms that have enough within that reach, mostly with only their own and the nearest others, and DFT relaxed what the easiest of those left behind. That had no further search, so each value is an upper bound on its reaction's energy in this cell. A lone atom was taken from a modified site. Bonds and moves are net changes, since a like atom can drop into the hole. Only these products were tried.", "from_this_surface": [{"leaves_as": "MgF₂(g)", "its_unpaired_electrons_in_r²SCAN+rVV10": 0, "energy_eV": {"r²SCAN+rVV10": 5.21, "RPBE": 3.92, "rev-vdW-DF2": 4.61, "HSE06": 4.63}, "methods_on_the_sign": "they agree", "bonds_cut": {"Mg–O": 1, "Mg–F": 5}, "net_bonds_gained_by_the_rest": {"Mg–O": 2, "Mg–F": -1}, "its_ligands": "It had 2 of its 2 ligands already.", "atoms_tried": 7, "largest_move_of_the_rest_Å": 3.24}, {"leaves_as": "H₂O(g)", "its_unpaired_electrons_in_r²SCAN+rVV10": 0, "energy_eV": {"r²SCAN+rVV10": 2.71, "RPBE": 2.11, "rev-vdW-DF2": 2.5, "HSE06": 2.4}, "methods_on_the_sign": "they agree", "bonds_cut": {"Mg–O": 2, "O–H": 1}, "net_bonds_gained_by_the_rest": {"Mg–F": -1}, "its_ligands": "It had 1 of its 2 ligands, and took 1 from other atoms.", "atoms_tried": 1, "largest_move_of_the_rest_Å": 0.52}]}, "the_modified_layer": {"about": "All in r²SCAN+rVV10, as means over each group. For the surface's own atoms, two numbers are the values before and after the modification. Bonds are judged by distance. A back bond joins two of the starting surface's atoms, other than H and terminal groups, and counts as broken once it's 25% longer or another atom has gone into it. ICOHP (more negative for a stronger covalent bond, and not a bond energy) and the bond order ICOBI come from our DFT code's own, still provisional projection, and compare only between bonds of the same elements. Bader's charges are left out where their basins are in doubt. Löwdin's depend on the projection, and show only trends. An H on an anion can lie near enough to Mg to count as bonded to it, here and in the removals, which is only a contact.", "added_atoms": [{"atoms": "2 F, bonded to 4 Mg, with at least one of those over 0.6 Å above it", "height_over_those_Å": 0.47, "Bader_charge_e": -0.93, "Löwdin_charge_e": -0.76, "F–Mg": {"length_Å": 2.069, "range_Å": [2.03, 2.12], "ICOHP_eV": -1.04, "ICOBI": 0.08}}, {"atoms": "2 F, bonded to 2 Mg", "height_over_those_Å": 0.98, "Bader_charge_e": -0.9, "Löwdin_charge_e": -0.8, "F–Mg": {"length_Å": 1.889, "ICOHP_eV": -1.5, "ICOBI": 0.13}}, {"atoms": "4 H, bonded to 1 O", "height_over_those_Å": 0.8, "Bader_charge_e": 0.59, "Löwdin_charge_e": 0.4, "H–O": {"length_Å": 0.962, "ICOHP_eV": -9.6, "ICOBI": 0.79}}], "lowest_and_highest_added_atom_over_the_starting_top_Å": [-2.32, 3.26], "mean_distance_to_the_nearest_like_added_atom_Å": {"H": 5.27, "F": 5.22}, "the_surface's_atoms": [{"atoms": "8 Mg, bonded to 1 F of the added atoms", "rise_Å": -0.01, "Bader_charge_e": [1.75, 1.75], "change_of_Löwdin_charge_e": 0.02, "back_bonds_an_atom": {"before": 6.0, "kept": 5.0, "broken": 1.0}, "kept_back_bonds": {"to": "F, O", "length_Å": [2.078, 2.066], "ICOHP_eV": [-1.37, -1.4], "ICOBI": [0.135, 0.139]}}, {"atoms": "4 lifted Mg, bonded to 1 F of the added atoms", "rise_Å": 2.16, "Bader_charge_e": [1.76, 1.79], "change_of_Löwdin_charge_e": 0.06, "back_bonds_an_atom": {"before": 6.0, "kept": 4.0, "broken": 2.0}, "kept_back_bonds": {"to": "F, O", "length_Å": [1.998, 1.998], "ICOHP_eV": [-1.32, -1.3], "ICOBI": [0.113, 0.125]}}, {"atoms": "2 O, bonded to 1 H of the added atoms", "rise_Å": -0.06, "Bader_charge_e": [-1.73, -1.5], "change_of_Löwdin_charge_e": 0.32, "back_bonds_an_atom": {"before": 6.0, "kept": 4.0, "broken": 2.0}, "kept_back_bonds": {"to": "Mg", "length_Å": [2.099, 2.1], "ICOHP_eV": [-1.36, -1.19], "ICOBI": [0.139, 0.115]}}, {"atoms": "2 lifted O, bonded to 1 H of the added atoms", "rise_Å": 4.59, "Bader_charge_e": [-1.73, -1.44], "change_of_Löwdin_charge_e": 0.29, "back_bonds_an_atom": {"before": 6.0, "kept": 2.0, "broken": 4.0}, "kept_back_bonds": {"to": "Mg", "length_Å": [2.101, 1.928], "ICOHP_eV": [-1.3, -1.81], "ICOBI": [0.135, 0.206]}}], "broken_back_bonds_in_the_cell": 16}, "levels_eV": {"about": "The edges are the highest filled and lowest empty levels on the mesh, from the vacuum over the top face. The whole slab's are often states of its untreated back, so the upper half's take only levels with a third or more of their weight above about the starting slab's middle, and can jump by 1 eV or more as a level crosses that share. They are a thin slab's, which may be surface states, and aren't the bulk's ionisation energy or electron affinity.", "edges": {"r²SCAN+rVV10": {"before": {"whole_slab": [-8.13, -1.89], "upper_half": [-8.13, -1.89]}, "after": {"whole_slab": [-7.02, -1.55], "upper_half": [-7.01, -1.55]}}, "HSE06": {"before": {"whole_slab": [-8.96, -1.81], "upper_half": [-8.96, -1.81]}, "after": {"whole_slab": [-7.85, -1.42], "upper_half": [-7.85, -1.42]}}}, "rise_of_the_vacuum_level_over_the_held_atoms'_potential": {"r²SCAN+rVV10": -0.92, "RPBE": -0.86, "rev-vdW-DF2": -0.9, "HSE06": -0.95}}, "other_structures": {"others_that_r²SCAN+rVV10_relaxed_to_within_0.01_to_0.2_eV_a_cell": 1, "some_with_other_sites_or_bonds (which needn't be the next lowest)": [{"r²SCAN+rVV10_energy_above_this_one_eV_a_cell": 0.33, "added_atoms": "4 H bonded to 1 O; 1 F bonded to 1 Mg; 1 F bonded to 2 Mg; 1 F bonded to 4 Mg, with at least one of those over 0.6 Å above it; 1 F bonded to 5 Mg, with at least one of those over 0.6 Å above it. Broken bonds of the surface's own: 16. New ones: 1."}, {"r²SCAN+rVV10_energy_above_this_one_eV_a_cell": 0.92, "added_atoms": "3 H bonded to 1 O; 2 F bonded to 1 H and 1 Mg; 2 F bonded to 2 Mg; 1 H bonded to 2 F. Broken bonds of the surface's own: 9."}, {"r²SCAN+rVV10_energy_above_this_one_eV_a_cell": 2.62, "added_atoms": "4 F bonded to 1 H; 4 H bonded to 1 F. Broken bonds of the surface's own: 0."}]}, "structure": {"about": "Relaxed in r²SCAN+rVV10, in Cartesian Å, and without its 24 deepest atoms.", "cell": [[10.276, 0.0, 0.0], [-5.138, 8.899, 0.0], [0.0, 0.0, 26.0]], "added": ["H -0.23 3.08 12.04", "H 2.78 7.28 12.04", "F 0.11 5.82 10.96", "F 10.12 0.04 10.96", "H 0.40 5.53 7.30", "H 9.72 0.15 7.30", "F 2.54 7.55 6.46", "F 0.12 3.01 6.46"], "others": ["O 2.96 6.88 11.19", "O -0.67 3.04 11.19", "Mg 1.70 6.08 9.99", "Mg -0.73 1.55 9.98", "Mg -0.87 4.53 9.98", "Mg 4.35 7.45 9.98", "F 3.45 5.95 8.96", "F -1.71 3.00 8.95", "F 8.62 0.04 8.89", "F 0.86 4.52 8.89", "F -1.74 5.93 8.89", "F 6.00 7.40 8.89", "F 3.44 0.03 8.81", "F 0.94 7.44 8.79", "F 0.84 1.57 8.79", "F 3.40 3.03 8.79", "F 6.06 1.50 8.79", "F 5.99 4.45 8.79", "Mg -0.85 7.42 7.86", "Mg 1.70 0.01 7.86", "Mg 4.31 1.53 7.84", "Mg 1.70 3.07 7.81", "Mg 6.94 0.05 7.81", "Mg 6.97 2.98 7.78", "Mg 4.23 4.56 7.78", "Mg 6.82 5.89 7.76", "O -2.58 7.41 6.65", "O 0.01 8.87 6.63", "O 2.54 1.48 6.63", "O 5.12 2.94 6.60", "O 0.01 6.00 6.54", "O 0.04 0.04 6.54", "O 2.56 4.41 6.53", "O 7.67 1.46 6.53", "O 5.15 5.87 6.53", "O 7.64 4.43 6.53", "Mg 3.45 5.91 5.45", "Mg 8.53 2.98 5.45", "Mg 5.96 7.34 5.42", "Mg -1.76 5.87 5.42", "Mg -1.72 8.89 5.42", "Mg 3.44 2.96 5.40", "Mg 5.98 1.50 5.40", "Mg 5.97 4.42 5.38", "Mg 0.90 1.48 5.35", "Mg 0.83 7.46 5.35", "Mg 0.93 4.50 5.33", "Mg 8.57 0.09 5.33", "O -0.86 7.40 4.20", "O -3.44 8.89 4.20", "O 4.26 7.44 4.20", "O -0.83 4.45 4.20", "O 1.72 5.97 4.19", "O -0.84 1.51 4.19", "O 4.27 1.47 4.18", "O 6.84 0.00 4.16", "O 1.71 2.96 4.16", "O -3.42 5.94 4.16", "O 6.84 2.96 4.15", "O 4.27 4.44 4.15"]}, "run_times": ["r²SCAN+rVV10 relaxation of the starting surface in our DFT code, with other functionals' single points (84 atoms): 202 s on 16 vCPUs (AMD EPYC).", "r²SCAN+rVV10 relaxations of a gas in our DFT code, with other functionals' single points, 3 runs (2 to 3 atoms): 746 to 1,851 s each on 8 vCPUs (AMD EPYC, Intel Xeon).", "relaxations with the treatment undone, on the learned potential PET-MAD-S (1.6): 14 s on 16 vCPUs (Intel Xeon 6975P-C).", "HSE06 single points in our DFT code, from r²SCAN+rVV10's states (84 atoms): 457 s on 32 vCPUs (AMD EPYC).", "basin hopping on the learned potentials PET-MAD-XS and PET-MAD-S (1.6), 3 runs (92 atoms): 1,349 to 1,922 s each on 16 vCPUs (AMD EPYC, Intel Xeon).", "random changes to structures, with no calculation, 2 runs: 5 to 7 s each on 4 vCPUs (AMD EPYC).", "relaxations with a learned potential, and not DFT, 3 runs (92 atoms): 3 to 33 s each on one shared H100.", "r²SCAN+rVV10 relaxations of a coverage's candidates in our DFT code, with other functionals' single points, 2 runs (92 atoms): 736 to 1,221 s each on 16 vCPUs (AMD EPYC 9755, Intel Xeon).", "r²SCAN+rVV10 relaxations of the surfaces that products leave behind, in our DFT code, with other functionals' single points (89 atoms): 745 s on 16 vCPUs (Intel Xeon).", "HSE06 single points in our DFT code, from r²SCAN+rVV10's states (92 atoms): 67 s on one H100."]}